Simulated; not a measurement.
{"formula": "PdVS2", "space_group": "R3m", "property": "Bader charges", "method": {"name": "r²SCAN, with Bader's analysis of the density", "program": "our DFT code", "known_error": "In our tests on over 100 crystals, our DFT code's and VASP's mean charges of an element differed by 0.01 e in the median, and by about 0.3 e at most, in perchlorates, where our DFT code's match a calculation with all the electrons."}, "notes": ["A Bader charge is not an oxidation state: in a salt it's usually smaller, and in an alloy it also counts how the atoms share the space.", "Our own script averages the atoms' charges, and gives any maximum of the density on a bond between two like atoms of a non-metal or metalloid to those atoms.", "Electrons between the atoms, as in an electride, count as an atom's unless the density has a maximum there."], "structure": {"cell": {"a": 3.288, "c": 20.07}, "sites": [["Pd", "3a", 0, 0, 0], ["V", "3a", 0, 0, 0.1425], ["S", "3a", 0, 0, 0.7414], ["S", "3a", 0, 0, 0.8817]], "relaxed_in": "r²SCAN", "starting_structure": "a calculated one from the Alexandria database"}, "values": {"mean_charges_e": {"Pd": 0.22, "V": 1.43, "S": -0.83}, "mean_basin_volumes_Å3": {"Pd": 17.7, "V": 9.2, "S": 17.9}}, "ground_state": {"method": "r²SCAN", "program": "our DFT code", "energy_above_hull_meV_per_atom": 146, "magnetic_order": "none"}, "notes_on_the_results": {"notes": ["The remaining notes are on the crystal's structure and ground state.", "Another structure of this formula, one from OQMD in space group P6_3/mmc, lies 54 meV per atom below the crystal."]}, "run_times": {"this_property": ["Our DFT code, r²SCAN single point with Bader charges (4 atoms, 3,200 k-points): 40 s on 4 vCPUs (Intel Xeon)."]}}